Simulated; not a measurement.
{"property": "segregation of a dopant, solute or vacancy to a planar fault", "host": "Ru", "host_structure": "hcp", "fault": "I1 stacking fault on (0 0 0 1)", "guest": "Hf on a site of Ru", "series": ["Guests on sites of Ru at the I1 stacking fault on (0 0 0 1) in hcp Ru"], "definition": "A segregation energy is that of the cell with the guest at a site, less that with it at the reference, 10.7 Å from the fault's middle. A negative one means that the fault binds the guest.", "method": "r²SCAN, with plane waves and PAW, in a fixed periodic cell of 132 sites, in which the faults lie 23 Å apart and the guest 9.4 Å from its images. The learned potential PET-MAD, which knows no charge, relaxed 15 starts, with the guest or its neighbours pushed off each site. r²SCAN relaxed every atom, from each ideal site, keeping each start's symmetry. The plane waves faded out smoothly about a cutoff of 450 eV, with Gaussian smearing of 0.2 eV, and energies are taken to zero width. It was relaxed on 4×4×1 k-points, and its energy is on 7×7×2. The DFT code's search for lower electronic states ran on each final structure, on the coarser mesh, and included magnetic ones. PBEsol and RPBE repeated the main sites as single points on r²SCAN's structures, at 360 and 360 eV. The structures were scaled by 0.996 for PBEsol and 1.011 for RPBE, which brings the pure host to that functional's own volume. There is no spin–orbit coupling, and no vibration or temperature. Neighbours are listed out to 3.22 Å, or to 1.22 times the nearest one's distance if that is more.", "known_errors": "No segregation energy has been checked directly. The changes that they imply in an intrinsic fault's energy missed their check against four measured alloys of Cu and Ag, with 5 to 10% of solute: all fell, as measured, but the median error was 75% (8 mJ/m²), and the three of Cu fell too far. Wider or longer cells, or denser k-meshes, moved the energies of ten substitutional solutes in nonmagnetic elemental metals by 0.005 eV (5%) on average, and at most by 0.02. Larger cells weren't tried in compounds. A search with three times the starts and no symmetry changed one of 13 cases drawn at random, none of them an interstitial, by over 0.01 eV. That was Ni in TiN, by 0.06, which can leave its site in several directions. A metal's expansion is an estimate, corrected by the finer mesh's stress and a guessed stiffness, and can differ by 0.05 Å from its relaxed structure's.", "segregation_energy_on_the_site_nearest_the_fault's_middle_eV": {"r2SCAN": -0.384, "PBEsol": -0.372, "RPBE": -0.362}, "agreement": "The methods agree on the sign. They span 0.022, or 6% of their mean size.", "sites": [{"height_ang": 0.0, "segregation_energy_eV": {"r2SCAN": -0.384, "PBEsol": -0.372, "RPBE": -0.362}, "r2SCAN": {"without_the_guest": {"stacking": "cubic", "neighbours_ang": "6 Ru at 2.673, 6 Ru at 2.704", "bader_charge_e": -0.01}, "neighbours_ang": "4 Ru at 2.725, 2 Ru at 2.730, 6 Ru at 2.785", "move_off_the_site_ang": 0.0, "bader_charge_e": 1.62, "segregation_on_the_coarser_mesh_eV": -0.408}}, {"height_ang": -2.17, "segregation_energy_eV": {"r2SCAN": -0.208, "PBEsol": -0.195, "RPBE": -0.194}, "r2SCAN": {"without_the_guest": {"stacking": "hexagonal", "neighbours_ang": "3 Ru at 2.622, 3 Ru at 2.673, 6 Ru at 2.704", "bader_charge_e": 0.0}, "neighbours_ang": "3 Ru at 2.722, 3 Ru at 2.737, 6 Ru at 2.749", "move_off_the_site_ang": 0.06, "bader_charge_e": 1.62, "segregation_on_the_coarser_mesh_eV": -0.243}}, {"height_ang": -4.28, "segregation_energy_eV": {"r2SCAN": 0.032}, "r2SCAN": {"without_the_guest": {"stacking": "hexagonal", "neighbours_ang": "3 Ru at 2.622, 3 Ru at 2.643, 6 Ru at 2.704", "bader_charge_e": 0.01}, "neighbours_ang": "3 Ru at 2.682, 3 Ru at 2.718, 6 Ru at 2.747", "move_off_the_site_ang": 0.01, "bader_charge_e": 1.6, "segregation_on_the_coarser_mesh_eV": 0.014}}, {"height_ang": -8.55, "segregation_energy_eV": {"r2SCAN": -0.015}, "r2SCAN": {"without_the_guest": {"stacking": "hexagonal", "neighbours_ang": "3 Ru at 2.641, 3 Ru at 2.649, 6 Ru at 2.704", "bader_charge_e": 0.0}, "neighbours_ang": "5 Ru at 2.710, 1 Ru at 2.712, 6 Ru at 2.750", "move_off_the_site_ang": 0.01, "bader_charge_e": 1.61, "segregation_on_the_coarser_mesh_eV": -0.032}}, {"height_ang": -10.68, "role": "the reference", "stands_at_eV": 0.0, "r2SCAN": {"without_the_guest": {"stacking": "hexagonal", "neighbours_ang": "6 Ru at 2.640, 6 Ru at 2.704", "bader_charge_e": 0.0}, "neighbours_ang": "3 Ru at 2.703, 3 Ru at 2.711, 6 Ru at 2.749", "move_off_the_site_ang": 0.01, "bader_charge_e": 1.61}}], "change_in_the_fault's_energy_for_each_percent_of_those_sites_mJ_per_m2": {"about": "It's an estimate for dilute guests spread at random, with no segregation. One part sums the energies on the 5 atomic planes of Ru nearest the fault, and is uncertain by about 1.9, from the reference alone. The other is from the fault's own stress, as each per cent changes the lattice by +0.155%, taken as alike along all axes.", "r2SCAN": -16.4, "its_parts": {"from_the_sites": -18.6, "from_the_lattice": 2.2}}, "relaxation_volume_at_the_reference_from_the_cell's_pressure_r2SCAN_ang3": 6.3, "clean_fault_r2SCAN": {"energy_mJ_per_m2": 353, "expansion_along_the_normal_ang": 0.04, "volume_for_each_site_ang3": 13.52}, "perfect_crystal_r2SCAN": {"space_group": "P6_3/mmc (194)", "unstrained_cell_to_which_the_indices_refer": {"a_ang": 2.704, "b_ang": 2.704, "c_ang": 4.263, "alpha": 90.0, "beta": 90.0, "gamma": 120.0}, "bulk_modulus_at_fixed_shape_and_sites_GPa": 338}, "structures_r2SCAN": {"about": "The atoms are those nearest the guest, in Å from it, with z along the fault's normal.", "cell_ang": [[8.113, -4.684, 0.0], [0.0, 9.368, 0.0], [-1.352, 0.781, 23.483]], "at_a_height_of_0.0_ang": ["Hf 0.000 0.000 0.000", "Ru 0.004 1.589 -2.214", "Ru 1.374 0.797 2.214", "Ru -1.374 -0.797 -2.214", "Ru -0.004 -1.589 2.214", "Ru -1.381 0.797 2.216", "Ru 1.381 -0.797 -2.216", "Ru 2.784 0.001 0.002", "Ru 1.391 -2.412 0.002", "Ru -2.784 -0.001 -0.002", "Ru -1.391 2.412 -0.002", "Ru 1.394 2.415 0.000", "Ru -1.394 -2.415 0.000", "Ru 2.689 -1.552 2.166", "Ru -2.689 1.552 -2.166", "Ru -0.003 3.113 2.166", "Ru 2.697 1.553 -2.166", "Ru -2.697 -1.553 2.166", "Ru 0.003 -3.113 -2.166", "Ru 0.006 -0.004 -4.278", "Ru -0.006 0.004 4.278", "Ru 1.345 -3.899 2.183", "Ru -1.345 3.899 -2.183", "Ru 1.355 3.900 -2.183", "Ru 2.700 3.123 2.183", "Ru -2.700 -3.123 -2.183", "Ru -1.355 -3.900 2.183", "Ru 2.708 -3.123 -2.182", "Ru 4.059 -0.784 -2.182", "Ru -4.059 0.784 2.182"], "at_the_reference": ["Hf 0.000 0.000 0.000", "Ru -1.376 0.795 2.183", "Ru 1.386 0.796 2.181", "Ru 0.004 -1.598 2.181", "Ru 1.374 0.800 -2.194", "Ru -0.006 -1.590 -2.194", "Ru -1.383 0.798 -2.194", "Ru 2.748 -0.007 -0.007", "Ru 1.380 -2.376 -0.007", "Ru 1.367 2.385 -0.007", "Ru -1.382 -2.376 -0.007", "Ru -2.749 -0.007 -0.009", "Ru -1.368 2.384 -0.009", "Ru -2.694 -1.561 2.122", "Ru 0.005 3.113 2.122", "Ru 2.694 -1.555 -2.136", "Ru 2.704 -1.561 2.123", "Ru -2.702 -1.556 -2.136", "Ru -0.004 3.117 -2.136", "Ru 0.005 -0.003 4.254", "Ru -0.009 0.005 -4.259", "Ru -4.052 0.782 2.134", "Ru -2.703 3.119 2.134", "Ru 4.053 0.787 -2.147", "Ru 1.345 -3.904 -2.147", "Ru 1.354 -3.909 2.134", "Ru -2.713 3.125 -2.148", "Ru 4.054 2.341 -0.008", "Ru 0.000 -4.681 -0.008", "Ru -4.055 2.341 -0.008"]}, "run_times": ["r²SCAN relaxation of the perfect crystal, in the DFT code (2 atoms): 19 s on 8 vCPUs (AMD EPYC).", "r²SCAN relaxation of a fault, with single points of it and of the perfect crystal, in the DFT code (11 atoms): 214 s on 16 vCPUs (AMD EPYC).", "a search of a guest's sites and forms on the learned potential PET-MAD (132 atoms): 48 s on 16 vCPUs (AMD EPYC).", "r²SCAN runs of the wide cell without a guest, in the DFT code, 2 runs (132 atoms): 205 to 324 s each on 16 vCPUs (AMD EPYC).", "r²SCAN relaxation and single point of a guest at one site, in the DFT code, 5 runs (132 atoms): 1,906 to 3,458 s each on 16 vCPUs (AMD EPYC, Intel Xeon).", "PBEsol search for the perfect crystal's volume, in the DFT code (2 atoms): 7 s on 8 vCPUs (AMD EPYC).", "PBEsol single points on r²SCAN's structures, in the DFT code, 3 runs (132 atoms): 752 to 918 s each on 16 vCPUs (AMD EPYC).", "RPBE search for the perfect crystal's volume, in the DFT code (2 atoms): 9 s on 8 vCPUs (AMD EPYC).", "RPBE single points on r²SCAN's structures, in the DFT code, 3 runs (132 atoms): 554 to 1,219 s each on 16 vCPUs (AMD EPYC, Intel Xeon)."]}